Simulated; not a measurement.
{"material": "amorphous SiO₂/largely crystalline HfO₂ with an oxide layer of 75% U and 25% Yb", "family": "dipole layers between amorphous silica and largely crystalline hafnia", "design": {"dopant": "U", "codopant": "Yb", "share": 25}, "added_cations_1e14_per_cm2": {"U": 5.44, "Yb": 1.81}, "method": "Learned potentials made this structure. NEP89 quenched the two films, and PET-MAD relaxed them, and then, with every mass set to 25 u, melted the middle of the stack at 5000 K, held it at 3200 K for 4.5 ps, cooled it to 1400 K in 9 ps and then to 100 K, and relaxed it. r²SCAN in VASP at 420 eV (PAW, Γ point, dipole correction) then relaxed it for up to 12 steps, towards 0.12 eV/Å. Atoms tagged 0 stayed where the potentials put them, and those tagged 2 moved as one body. A threshold shift is the vacuum step of a blank, which is the same stack with a layer of HfO₂, less this stack's. The learned potential is poor for open 4f shells, so it melted Lu in place of Yb, and only the DFT relaxation tells the two apart. There Yb is trivalent, with its 4f electrons held in the core, so their levels are left out of the gap. Our DFT code has no PAW file of Eu, Gd or Yb with 4f in the core, so VASP calculated these cells. The undoped ones are our DFT code's.", "check_against_measurements": "This method missed its check: for six elements, differences between mean shifts were 0.32 V off, where 0.25 was allowed and predicting no change gives 0.44. That supports a large change's direction, and not its size. The other quantities are unchecked. No measured shift was compared for U. No measured shift was compared for Yb.", "limits": "There is no silicon channel, gate metal or fixed charge, and the layer was put at the interface by hand. The potentials have no explicit long-range electrostatics. PET-MAD's energies favour large dipoles more than r²SCAN's do, so it probably exaggerates differences between layers. The slab's free faces can set its gap. The melt's height is fixed by an assumed volume for each oxide, which the added thickness mostly repeats.", "note": "This is one small glass. Its step scatters from glass to glass by 0.6 to 1.2 V, depending on the layer, so only the mean of many is a prediction. A state's shares are of its weight inside VASP's PAW spheres, and another division would give other shares.", "zero_of_the_shifts": "The blank only adds HfO₂ to HfO₂, which should shift nothing, yet its vacuum step lies 0.26 ± 0.05 V from that of the stack with no layer, for an unknown cause. So the zero of these shifts is unsure by about that much, and those from the blank were mostly more negative than the measured ones. This layer's mean shift is negative from the blank and positive from the stack with no layer, so the calculation doesn't show which way it moves a threshold.", "threshold_shift_of_all_cells_V": {"mean": -0.079, "standard_error": 0.065, "cells": 127, "mean_from_the_stack_with_no_layer": 0.186}, "r2SCAN": {"vacuum_step_hafnia_less_silica_eV": -2.437, "slab_gap_eV": 1.609, "highest_filled_state_shares": {"O": 0.96, "Si": 0.01, "Hf": 0.0, "U": 0.01, "Yb": 0.02}, "lowest_empty_state_shares": {"O": 0.03, "Si": 0.0, "Hf": 0.0, "U": 0.96, "Yb": 0.0}, "threshold_shift_V": 0.493, "largest_force_left_eV_per_angstrom": 0.332, "dopants": {"U": {"effective_coordination_number": 4.0, "oxygen_bond_angstrom": 1.999, "share_of_its_oxygens_on_Si": 0.3, "share_of_its_oxygens_on_Hf": 0.37}, "Yb": {"effective_coordination_number": 5.11, "oxygen_bond_angstrom": 2.213, "share_of_its_oxygens_on_Si": 0.55, "share_of_its_oxygens_on_Hf": 0.27}}, "Si_O_Si_bridges": 41, "oxygens_on_one_Si": 14, "O_O_bonds": 0}, "structure_from_the_learned_potentials": {"cell_angstrom": [10.5, 10.5, 30.0], "elements": "O O O O O Si Si O Si Si Si Si O O O O O O Si O O O Si O Si Si O Si Si O O O O O O Si O O O O Si O O O O Si Si Si O O O Si Si Si O O O O O O O Si O O O Si O O Si Si O O Hf Hf O Hf Hf O Hf O O O O O Hf O O O O Hf O O Hf Hf Hf Hf Hf O Hf O O Hf Hf O O O O O O O O Hf O O Hf O Hf O O O O O Hf O O Hf O O O O O Hf O O O O Hf O Hf O O O Hf O U U O O O O U O O O O O O U U O O O O O O O O U Yb O O Yb O", "tags": "11100010101011010011110001001100010111001110101101010011110111000111000021212112221112111112212111112221211122222222222121111112212221112112122211111111111111111111111111111", "positions_angstrom": [[7.373, 0.763, 9.64], [1.104, 7.935, 9.428], [0.35, 0.65, 11.96], [3.056, 2.138, 5.182], [9.836, 2.84, 7.474], [6.588, 8.017, 8.431], [9.569, 10.176, 11.871], [6.633, 6.939, 7.227], [2.688, 8.238, 9.202], [5.746, 5.693, 6.739], [7.761, 6.562, 10.62], [9.728, 3.36, 5.92], [9.36, 9.707, 10.332], [2.107, 8.077, 16.478], [7.892, 8.933, 8.276], [2.609, 0.505, 10.606], [4.562, 0.267, 6.349], [6.863, 2.815, 7.414], [3.697, 9.995, 11.278], [5.189, 5.803, 13.993], [7.828, 7.526, 11.901], [6.526, 7.218, 9.801], [1.737, 2.535, 6.015], [1.404, 1.349, 7.091], [3.181, 6.99, 6.594], [0.293, 6.545, 9.729], [0.522, 5.616, 8.423], [4.098, 9.515, 7.215], [2.097, 3.337, 13.325], [10.146, 1.34, 16.713], [2.936, 9.624, 8.367], [5.341, 8.984, 8.104], [10.031, 4.957, 6.045], [1.292, 4.712, 13.366], [1.696, 6.51, 6.193], [1.377, 1.445, 10.982], [3.473, 8.505, 10.59], [9.292, 9.279, 17.149], [3.284, 7.019, 8.229], [5.412, 4.876, 8.1], [9.854, 10.354, 16.039], [0.579, 1.788, 9.589], [7.315, 5.087, 11.084], [1.871, 3.975, 6.784], [6.371, 2.169, 11.933], [6.883, 3.196, 5.82], [0.905, 6.167, 12.78], [4.165, 4.948, 14.95], [3.531, 8.483, 6.093], [3.677, 3.809, 13.796], [0.426, 2.668, 5.059], [8.869, 7.61, 13.12], [5.512, 3.273, 8.214], [0.095, 1.511, 8.047], [9.172, 6.649, 9.832], [9.808, 8.905, 12.861], [6.922, 3.969, 13.671], [0.87, 6.001, 11.136], [6.562, 4.777, 5.69], [6.13, 0.474, 14.326], [1.988, 2.717, 11.816], [8.484, 10.212, 9.067], [9.449, 0.382, 7.949], [4.343, 6.039, 6.014], [8.344, 2.953, 5.212], [6.138, 1.344, 10.533], [5.524, 2.633, 9.69], [5.14, 0.112, 10.785], [0.892, 5.282, 6.885], [4.426, 1.811, 5.972], [4.299, 2.592, 7.396], [5.72, 2.302, 5.124], [7.414, 1.651, 24.511], [0.417, 3.055, 20.753], [2.161, 0.507, 24.93], [0.686, 7.471, 20.881], [3.913, 1.658, 24.51], [4.925, 1.481, 18.024], [3.975, 10.272, 17.81], [2.158, 5.761, 24.938], [0.411, 2.911, 22.932], [9.161, 8.201, 24.879], [5.943, 9.742, 17.234], [2.709, 6.828, 20.926], [1.259, 0.048, 19.889], [5.666, 0.507, 24.933], [8.533, 4.51, 16.421], [6.088, 1.517, 21.092], [0.758, 10.103, 15.301], [4.025, 1.716, 21.017], [6.67, 3.742, 18.726], [0.408, 5.436, 23.123], [3.909, 6.911, 24.508], [7.447, 10.496, 20.469], [9.162, 9.568, 23.401], [3.881, 5.187, 20.578], [7.311, 7.412, 20.894], [5.897, 9.262, 21.266], [7.192, 3.196, 20.599], [3.959, 3.222, 19.79], [9.159, 5.759, 24.941], [0.41, 1.654, 24.511], [5.662, 9.572, 23.405], [7.594, 8.729, 19.373], [5.661, 5.763, 24.937], [1.054, 6.197, 19.125], [8.953, 9.743, 21.379], [9.132, 2.466, 13.922], [7.414, 0.186, 23.113], [5.66, 2.949, 24.885], [9.162, 2.946, 24.893], [2.16, 9.575, 23.402], [2.158, 8.202, 24.874], [0.41, 8.162, 22.921], [7.412, 6.908, 24.51], [0.41, 0.189, 23.115], [9.161, 4.318, 23.418], [7.42, 2.909, 22.932], [5.657, 8.203, 24.88], [2.045, 9.216, 21.31], [3.912, 8.163, 22.922], [7.946, 1.599, 19.359], [4.576, 3.368, 17.812], [8.21, 0.364, 12.362], [10.314, 1.312, 20.099], [1.802, 1.439, 16.196], [3.022, 5.704, 15.779], [7.416, 8.158, 22.923], [3.91, 5.435, 23.125], [7.922, 6.216, 19.183], [3.914, 0.189, 23.117], [5.661, 4.323, 23.415], [2.163, 2.948, 24.885], [4.407, 4.876, 11.156], [2.068, 4.301, 21.294], [5.663, 4.315, 21.351], [0.409, 6.91, 24.507], [4.894, 8.393, 15.094], [3.992, 8.432, 20.64], [9.16, 0.502, 24.931], [7.836, 7.573, 14.38], [7.413, 5.435, 23.124], [2.158, 4.322, 23.414], [3.913, 2.911, 22.928], [2.21, 6.613, 17.594], [8.569, 2.895, 17.606], [10.256, 6.75, 16.97], [9.968, 3.571, 18.766], [1.996, 0.462, 18.125], [7.399, 2.1, 16.336], [5.689, 4.348, 12.258], [3.51, 9.924, 12.843], [1.793, 7.345, 13.361], [5.338, 6.798, 20.648], [1.648, 2.272, 14.411], [9.284, 6.951, 21.1], [2.031, 1.612, 21.082], [8.96, 7.47, 18.133], [7.594, 1.582, 13.974], [3.316, 0.141, 15.937], [5.261, 4.373, 16.058], [2.831, 2.971, 16.956], [3.859, 10.479, 20.008], [9.081, 3.841, 21.27], [8.504, 10.341, 15.109], [3.612, 8.319, 18.658], [7.155, 7.262, 16.756], [6.617, 8.995, 15.589], [7.08, 5.568, 15.366], [0.303, 8.737, 19.42], [3.706, 5.376, 18.552], [2.572, 8.994, 14.423], [9.819, 6.323, 13.244]]}, "structure_after_r2SCAN": {"cell_angstrom": [10.5, 10.5, 30.0], "elements": "O O O O O Si Si O Si Si Si Si O O O O O O Si O O O Si O Si Si O Si Si O O O O O O Si O O O O Si O O O O Si Si Si O O O Si Si Si O O O O O O O Si O O O Si O O Si Si O O Hf Hf O Hf Hf O Hf O O O O O Hf O O O O Hf O O Hf Hf Hf Hf Hf O Hf O O Hf Hf O O O O O O O O Hf O O Hf O Hf O O O O O Hf O O Hf O O O O O Hf O O O O Hf O Hf O O O Hf O U U O O O O U O O O O O O U U O O O O O O O O U Yb O O Yb O", "tags": "11100010101011010011110001001100010111001110101101010011110111000111000021212112221112111112212111112221211122222222222121111112212221112112122211111111111111111111111111111", "positions_angstrom": [[7.401, 0.752, 9.662], [1.123, 7.909, 9.485], [0.312, 0.586, 11.964], [3.056, 2.138, 5.182], [9.836, 2.84, 7.474], [6.588, 8.017, 8.431], [9.579, 10.062, 11.85], [6.633, 6.939, 7.227], [2.697, 8.228, 9.199], [5.746, 5.693, 6.739], [7.764, 6.509, 10.642], [9.728, 3.36, 5.92], [9.368, 9.641, 10.306], [2.594, 7.834, 16.433], [7.892, 8.933, 8.276], [2.561, 0.358, 10.636], [4.562, 0.267, 6.349], [6.863, 2.815, 7.414], [3.727, 9.913, 11.264], [5.162, 5.606, 14.083], [7.799, 7.363, 12.009], [6.581, 7.236, 9.818], [1.737, 2.535, 6.015], [1.404, 1.349, 7.091], [3.181, 6.99, 6.594], [0.338, 6.497, 9.761], [0.522, 5.616, 8.423], [4.098, 9.515, 7.215], [2.117, 3.153, 13.361], [10.25, 1.09, 16.731], [2.936, 9.624, 8.367], [5.341, 8.984, 8.104], [10.031, 4.957, 6.045], [1.377, 4.569, 13.388], [1.696, 6.51, 6.193], [1.364, 1.348, 10.982], [3.533, 8.433, 10.569], [9.168, 9.031, 17.049], [3.284, 7.019, 8.229], [5.412, 4.876, 8.1], [9.94, 10.111, 16.045], [0.587, 1.747, 9.598], [7.248, 5.022, 11.042], [1.871, 3.975, 6.784], [6.361, 2.072, 11.963], [6.883, 3.196, 5.82], [1.005, 6.017, 12.767], [4.171, 4.681, 15.012], [3.531, 8.483, 6.093], [3.72, 3.57, 13.828], [0.426, 2.668, 5.059], [8.951, 7.466, 13.124], [5.512, 3.273, 8.214], [0.095, 1.511, 8.047], [9.22, 6.61, 9.949], [9.859, 8.767, 12.8], [7.001, 3.88, 13.675], [0.969, 5.89, 11.126], [6.562, 4.777, 5.69], [6.238, 0.236, 14.46], [2.013, 2.576, 11.845], [8.496, 10.198, 9.059], [9.449, 0.382, 7.949], [4.343, 6.039, 6.014], [8.344, 2.953, 5.212], [6.134, 1.313, 10.509], [5.549, 2.636, 9.705], [5.122, 0.092, 10.733], [0.892, 5.282, 6.885], [4.426, 1.811, 5.972], [4.299, 2.592, 7.396], [5.72, 2.302, 5.124], [7.516, 1.255, 24.457], [0.538, 2.68, 20.731], [2.263, 0.112, 24.876], [0.792, 7.131, 20.836], [4.016, 1.262, 24.456], [4.98, 1.155, 18.02], [4.078, 9.943, 17.747], [2.26, 5.366, 24.884], [0.513, 2.515, 22.878], [9.263, 7.805, 24.826], [6.057, 9.402, 17.369], [2.782, 6.468, 20.849], [1.406, -0.295, 19.839], [5.768, 0.112, 24.88], [8.58, 4.448, 16.612], [6.171, 1.127, 21.059], [0.871, 9.785, 15.389], [4.132, 1.354, 20.963], [6.812, 3.4, 18.736], [0.511, 5.041, 23.07], [4.011, 6.516, 24.454], [7.571, 10.133, 20.42], [9.264, 9.173, 23.347], [3.975, 4.836, 20.553], [7.39, 7.041, 20.83], [6.014, 8.879, 21.215], [7.296, 2.803, 20.616], [4.057, 2.892, 19.772], [9.261, 5.364, 24.887], [0.513, 1.258, 24.457], [5.765, 9.176, 23.351], [7.778, 8.366, 19.364], [5.763, 5.368, 24.883], [1.044, 5.848, 19.058], [9.11, 9.458, 21.324], [9.165, 2.33, 13.827], [7.516, -0.21, 23.059], [5.763, 2.554, 24.831], [9.264, 2.55, 24.839], [2.262, 9.179, 23.348], [2.26, 7.807, 24.82], [0.512, 7.767, 22.867], [7.514, 6.512, 24.456], [0.512, -0.206, 23.061], [9.263, 3.922, 23.364], [7.523, 2.513, 22.878], [5.76, 7.808, 24.826], [2.132, 8.846, 21.275], [4.014, 7.768, 22.868], [8.075, 1.276, 19.388], [4.641, 3.046, 17.809], [8.198, 0.2, 12.376], [10.49, 0.995, 19.932], [1.898, 1.167, 16.193], [2.999, 5.349, 15.883], [7.518, 7.762, 22.87], [4.012, 5.04, 23.071], [7.981, 5.888, 19.146], [4.017, -0.206, 23.064], [5.763, 3.928, 23.362], [2.265, 2.553, 24.831], [4.386, 4.816, 11.223], [2.164, 3.936, 21.257], [5.764, 3.938, 21.318], [0.511, 6.514, 24.453], [5.237, 8.206, 15.09], [4.089, 8.078, 20.644], [9.262, 0.107, 24.877], [8.009, 7.438, 14.464], [7.515, 5.04, 23.07], [2.26, 3.926, 23.36], [4.015, 2.515, 22.874], [2.312, 6.426, 17.64], [8.683, 2.672, 17.632], [10.545, 6.709, 16.86], [10.082, 3.327, 18.77], [2.123, 0.124, 18.08], [7.519, 1.952, 16.325], [5.713, 4.253, 12.273], [3.616, 9.809, 12.84], [1.912, 7.176, 13.368], [5.411, 6.436, 20.61], [1.659, 2.1, 14.467], [9.388, 6.635, 21.0], [2.145, 1.239, 21.064], [9.117, 7.069, 18.091], [7.61, 1.442, 13.943], [3.44, -0.079, 15.897], [5.304, 4.1, 16.086], [2.91, 2.662, 16.995], [3.936, 10.103, 19.974], [9.19, 3.446, 21.252], [8.663, 10.233, 15.024], [3.67, 7.959, 18.677], [7.344, 7.016, 16.814], [6.904, 8.854, 15.7], [7.096, 5.35, 15.421], [0.483, 8.361, 19.301], [3.773, 5.076, 18.539], [2.732, 8.81, 14.392], [9.92, 6.195, 13.21]]}, "run_times": ["melt and quench of 2 cells with the learned potential PET-MAD, 64 runs (173 atoms): 2,969 to 5,810 s each on 4 vCPUs (AMD EPYC, Intel Xeon).", "r²SCAN relaxation in VASP, 127 runs (173 atoms): 1,730 to 6,597 s each on 16 vCPUs (AMD EPYC, Intel Xeon).", "HSE06 single point in VASP, 4 runs (173 atoms): 1,782 to 3,195 s each on 16 vCPUs (AMD EPYC, Intel Xeon).", "r²SCAN relaxation in VASP, with no result as it passed its time limit: 24,004 s on 16 vCPUs (Intel Xeon)."]}